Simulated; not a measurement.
{"material": "amorphous In₆₅Zn₁₈Ga₁₁Si₆ oxide", "nominal_atomic_percent": {"Ga": 4.51, "In": 26.64, "O": 59.02, "Si": 2.46, "Zn": 7.38}, "how_its_cells_were_made": "The learned potential PET-MAD-S 1.6 cooled 6 melts of about 100 atoms (starting temperature 3100 to 3600 K) at 68 to 78 K/ps, with its pressure corrected to DFT's, to 45% of their starting temperature, and then to 300 K in a few ps. VASP, in r²SCAN+rVV10 without spin, then relaxed each glass's atoms and volume at 0 K. Springs kept the hot anions from pairing. So fast a quench leaves more disorder than a real glass has, and the composition may really crystallise or unmix.", "cells": 6, "density": {"method": "The volume that VASP's r²SCAN+rVV10 gave after the learned potential's quench.", "known_error": "It was 4% from the measured density (root mean square) in 45 oxide glasses and dense films.", "g_per_cm3": 6.35}, "thermal_conductivity": {"method": "Calculated by the harmonic theory of Allen and Feldman, in r²SCAN+rVV10 without spin, by our plane-wave PAW DFT code. That relaxed each cell's atoms again at its volume, to 0.003 eV/Å, and found its force constants by perturbation theory, at 500 eV and Γ. They were interpolated to 4×4×4 wavevectors, with the long-ranged forces of the Born charges. A mode's diffusivity sums its couplings to the others by the heat flux, and we gave that sum's delta function a Gaussian's standard deviation of 1 to 1.1 meV, which is four spacings of the lower half of the modes. The modes have Bose–Einstein statistics, and the structure is frozen at every temperature. Anharmonicity, the long free paths of sound waves, any electrons' heat and a film's interfaces are left out.", "known_error": "It usually reads low, and it failed its check on films. For about 55 bulk oxide glasses at room temperature, it gave a median 0.8 of the measured value, and 0.65 to 1.1 for eight in ten. About a quarter of those were measured as diffusivities, which we multiplied by our own heat capacities. For 19 oxide and nitride films the median was 0.8 too, but that range was 0.5 to 1.6, and it predicted the changes between one laboratory's films no better than assuming none. In–Zn and In–Ga–Zn oxides read 0.45 to 0.75, and no oxide of Hf or Zr could be checked. Other temperatures are nearly unchecked, and the cold values can be much lower still, as Si₃N₄'s was at 100 K.", "numerical_tests": "In tests on three to fourteen oxide cells each, other k-points, a higher cutoff or HSE06 moved the value at 300 K by under 2%. Twice the atoms moved Al₂O₃'s by 2%, and SiO₂'s by −1 ± 8%. VASP's force constants, with our own sum, agreed within 3% in two cells.", "cautions": ["Some of these results are doubtful; see the notes after them."], "at_300_k_w_per_m_k": 0.779, "its_standard_error_over_the_cells": 0.01, "by_cell_at_300_k_w_per_m_k": {"1": 0.726, "2": 0.784, "3": 0.827, "4": 0.78, "5": 0.756, "6": 0.803}, "thermal_diffusivity_at_300_k_mm2_per_s": 0.307, "by_temperature_w_per_m_k": {"100 K": 0.443, "150 K": 0.58, "200 K": 0.673, "250 K": 0.736, "300 K": 0.779, "400 K": 0.831, "500 K": 0.858, "600 K": 0.874}, "notes_on_the_results": {"cautions": ["In cell 3, the Bragg reflections are near or over our limit for a glass, so there may be some crystalline order."]}}, "minimum_thermal_conductivity": {"method": "Cahill and Pohl's formula, for comparison, with the speeds of sound from Voigt's averages of VASP's r²SCAN+rVV10 elastic constants. For those a learned potential proposed how the ions follow a strain.", "known_error": "For about 75 oxides and nitrides, the value at 300 K was a median 1.0 times the measured one, and 0.7 to 1.6 for eight in ten. Such cells' Young's moduli average about a fifth under the measured ones, so the speeds are probably a tenth low.", "longitudinal_and_transverse_speeds_km_per_s": [5.07, 2.49], "at_300_k_w_per_m_k": 0.92, "at_high_temperature_w_per_m_k": 1.0}, "thermodynamics": {"method": "Our harmonic sums over the same r²SCAN+rVV10 modes of our DFT code, at constant volume.", "known_error": "They weren't checked against measurements. They leave out anharmonicity, expansion, the glass transition and the configurational entropy.", "heat_capacity_j_per_g_k": {"100 K": 0.18, "150 K": 0.261, "200 K": 0.322, "250 K": 0.367, "300 K": 0.399, "400 K": 0.44, "500 K": 0.463, "600 K": 0.477}, "vibrational_entropy_at_300_k_j_per_k_and_mole_of_atoms": 21.7, "zero_point_energy_mev_per_atom": 63.7}, "vibrations": {"method": "Our sums over the same harmonic r²SCAN+rVV10 modes and Allen–Feldman diffusivities of our DFT code, with the cells pooled. A participation ratio is 1 where all atoms share a mode's energy equally.", "known_error": "They weren't checked against measurements. In four cells of various glasses, VASP's wavenumbers agreed within about 5 cm⁻¹ (root mean square). So small a cell describes the lowest band poorly, and overstates a localised mode's participation ratio.", "columns": ["per cent of the modes", "their mean diffusivity in mm²/s", "per cent of the conductivity at 300 K", "their mean participation ratio at Γ", "per cent of the infrared intensity at Γ, by the Born charges of every cell"], "by_wavenumber_per_cm": {"0 to 100": [11.3, 0.515, 24.1, 0.26, 1.6], "100 to 200": [22.1, 0.386, 34.3, 0.34, 7.0], "200 to 300": [15.2, 0.234, 13.3, 0.35, 13.1], "300 to 400": [13.1, 0.226, 9.8, 0.27, 23.7], "400 to 500": [12.9, 0.26, 9.7, 0.27, 26.0], "500 to 600": [12.7, 0.22, 6.8, 0.25, 11.7], "600 to 700": [7.7, 0.112, 1.8, 0.13, 5.6], "700 to 800": [1.7, 0.027, 0.1, 0.03, 1.7], "800 to 900": [1.3, 0.018, 0.0, 0.03, 3.0], "900 to 1000": [1.6, 0.053, 0.1, 0.04, 6.0], "1000 to 1100": [0.1, 0.054, 0.0, 0.03, 0.7]}}, "dielectric_response": {"method": "Perturbation theory in r²SCAN+rVV10 by our DFT code, on a shifted 2×2×2 mesh, with the ions' part from the harmonic modes at Γ. One soft mode can dominate that part in a cell, so these are medians over every cell.", "known_error": "These weren't themselves checked against measurements. In 356 oxide cells both constants were a median 2% above those of a method in VASP, whose static constant erred by about 25% against measured oxides. That one was 1.6 to 1.8 times too high for five of nine films with much La or Zr, and only 0.4 to 0.6 of the four highest measured constants, those of Nb₂O₅, SrTa₂O₆, LaLuO₃ and a bismuth borate.", "electronic_dielectric_constant": 4.23, "static_dielectric_constant": 15.2, "mean_born_charges_e": {"Ga": 3.02, "In": 3.24, "O": -2.1, "Si": 3.33, "Zn": 2.15}}, "run_times": ["r²SCAN+rVV10 relaxation, perturbation theory with a field and Allen–Feldman sums in our DFT code, 6 runs (98 to 102 atoms): 615 to 827 s each on 16 vCPUs (AMD EPYC)."]}